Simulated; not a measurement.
{"material": "amorphous SiO₂/largely crystalline HfO₂ with an oxide layer of 75% Ce and 25% V", "family": "dipole layers between amorphous silica and largely crystalline hafnia", "design": {"dopant": "V", "codopant": "Ce", "share": 75}, "added_cations_1e14_per_cm2": {"Ce": 5.44, "V": 1.81}, "method": "Learned potentials made this structure. NEP89 quenched the two films, and PET-MAD relaxed them, and then, with every mass set to 25 u, melted the middle of the stack at 5000 K, held it at 3200 K for 4.5 ps, cooled it to 1400 K in 9 ps and then to 100 K, and relaxed it. r²SCAN at 500 eV (PAW, Γ point, dipole correction) then relaxed it for up to 12 steps, towards 0.12 eV/Å. Atoms tagged 0 stayed where the potentials put them, and those tagged 2 moved as one body. The undoped stacks' and crystalline oxides' values were calculated beforehand in the DFT code, with the same PAW files. A threshold shift is the vacuum step of a blank, which is the same stack with a layer of HfO₂, less this stack's.", "check_against_measurements": "This method missed its check: for six elements, differences between mean shifts were 0.32 V off, where 0.25 was allowed and predicting no change gives 0.44. That supports a large change's direction, and not its size. The other quantities are unchecked. No measured shift was compared for Ce. No measured shift was compared for V.", "limits": "There is no silicon channel, gate metal or fixed charge, and the layer was put at the interface by hand. The potentials have no explicit long-range electrostatics. PET-MAD's energies favour large dipoles more than r²SCAN's do, so it probably exaggerates differences between layers. The slab's free faces can set its gap. The melt's height is fixed by an assumed volume for each oxide, which the added thickness mostly repeats.", "note": "This is one small glass. Its step scatters from glass to glass by 0.6 to 1.2 V, depending on the layer, so only the mean of many is a prediction. A state's shares are as the DFT code divides it among the atoms, and another division would give other shares.", "zero_of_the_shifts": "The blank only adds HfO₂ to HfO₂, which should shift nothing, yet its vacuum step lies 0.26 ± 0.05 V from that of the stack with no layer, for an unknown cause. So the zero of these shifts is unsure by about that much, and those from the blank were mostly more negative than the measured ones.", "threshold_shift_of_all_cells_V": {"mean": -0.461, "standard_error": 0.061, "cells": 122, "mean_from_the_stack_with_no_layer": -0.198}, "r2SCAN": {"vacuum_step_hafnia_less_silica_eV": -1.516, "slab_gap_eV": 1.38, "highest_filled_state_shares": {"O": 0.95, "Si": 0.0, "Hf": 0.04, "Ce": 0.0, "V": 0.0}, "lowest_empty_state_shares": {"O": 0.04, "Si": 0.0, "Hf": 0.0, "Ce": 0.95, "V": 0.01}, "threshold_shift_V": -0.159, "largest_force_left_eV_per_angstrom": 0.109, "dopants": {"Ce": {"effective_coordination_number": 4.71, "oxygen_bond_angstrom": 2.231, "share_of_its_oxygens_on_Si": 0.29, "share_of_its_oxygens_on_Hf": 0.68}, "V": {"effective_coordination_number": 4.26, "oxygen_bond_angstrom": 1.749, "share_of_its_oxygens_on_Si": 0.12, "share_of_its_oxygens_on_Hf": 0.38}}, "Si_O_Si_bridges": 39, "oxygens_on_one_Si": 18, "O_O_bonds": 0}, "structure_from_the_learned_potentials": {"cell_angstrom": [10.5, 10.5, 30.0], "elements": "O O O Si O O O Si Si Si O O O O Si O O O O O O O O O O Si Si O O O Si Si O Si O O Si O O O Si Si Si O Si O O Si O O O O O O O O Si O Si O O Si Si O Si O Si Si O Si O O O Hf O O Hf O O Hf O O O Hf O O Hf Hf Hf O O Hf Hf O O O Hf Hf O O O O O O O Hf O Hf Hf Hf O O O O O O O Hf O O Hf O O Hf O Hf O O O Hf Hf O Hf O O O O O O O O Hf Hf O O O O O O O O O Ce O O Ce V O O O Ce Ce Ce O O O Ce V O", "tags": "1001110110101101100000101001101011100010000010100111001000101100001101112212211111121222211122112122221221111212122211112211211111112121122221211111111111111111111111111", "positions_angstrom": [[6.625, 1.031, 11.802], [8.244, 7.063, 5.34], [1.873, 1.411, 7.159], [3.452, 5.421, 11.351], [4.142, 1.886, 17.585], [2.441, 6.137, 10.286], [1.326, 9.439, 7.428], [7.924, 5.154, 10.916], [10.186, 2.077, 9.994], [7.905, 9.722, 8.635], [8.599, 1.927, 10.37], [9.821, 8.393, 6.618], [0.168, 6.162, 13.171], [1.943, 10.351, 12.295], [4.308, 3.884, 6.548], [0.169, 8.74, 11.349], [6.067, 2.672, 9.773], [9.495, 9.501, 8.965], [7.973, 9.884, 5.424], [5.726, 4.216, 5.825], [7.394, 2.097, 5.692], [3.8, 10.243, 7.653], [0.287, 0.892, 13.975], [7.485, 3.846, 7.741], [7.182, 5.699, 9.553], [7.238, 3.66, 6.129], [0.405, 1.994, 6.908], [9.795, 5.79, 20.605], [9.924, 4.347, 18.14], [1.698, 5.361, 7.895], [4.926, 7.619, 12.813], [2.68, 9.256, 8.276], [4.021, 4.042, 10.713], [1.189, 9.924, 10.927], [0.427, 3.131, 11.02], [7.784, 0.582, 7.754], [1.443, 4.853, 6.364], [3.001, 4.612, 5.854], [10.065, 2.166, 16.335], [8.394, 4.509, 5.35], [8.338, 4.94, 8.599], [3.43, 1.327, 7.549], [1.965, 6.646, 8.834], [0.536, 7.417, 8.891], [6.826, 9.882, 11.626], [4.382, 4.26, 8.152], [9.197, 4.598, 9.944], [0.031, 8.687, 8.021], [7.431, 8.528, 7.597], [2.345, 9.532, 9.844], [5.512, 8.997, 12.106], [0.566, 8.736, 14.033], [0.649, 3.451, 6.272], [0.347, 5.81, 5.561], [7.071, 9.686, 10.01], [4.195, 2.248, 6.461], [9.213, 5.822, 5.876], [9.158, 5.789, 7.503], [9.468, 5.616, 17.209], [9.852, 1.128, 6.028], [0.926, 3.489, 14.533], [1.391, 10.14, 13.793], [8.248, 0.815, 6.201], [3.086, 7.684, 8.215], [8.273, 8.459, 6.181], [10.147, 2.132, 8.304], [6.02, 6.019, 19.404], [4.591, 3.251, 9.433], [3.798, 1.894, 9.021], [7.14, 2.327, 10.936], [3.445, 7.751, 13.483], [8.271, 6.256, 12.034], [9.269, 1.025, 22.384], [5.346, 9.861, 23.085], [0.261, 6.248, 16.386], [4.072, 2.719, 24.283], [5.545, 6.182, 22.772], [9.809, 9.244, 18.795], [9.762, 7.868, 21.958], [2.682, 8.144, 20.527], [0.806, 9.961, 16.835], [2.1, 6.321, 21.217], [2.44, 7.808, 16.547], [2.965, 7.744, 24.029], [1.12, 2.642, 20.907], [1.177, 4.395, 22.59], [5.439, 2.649, 22.742], [7.899, 0.982, 23.921], [0.507, 6.391, 22.572], [8.601, 9.596, 20.909], [8.415, 10.137, 16.609], [5.444, 9.24, 19.049], [2.725, 4.398, 23.892], [3.526, 9.699, 24.478], [9.039, 3.687, 22.023], [7.441, 6.972, 21.703], [0.107, 2.593, 22.849], [2.304, 1.06, 20.079], [6.144, 8.13, 23.574], [6.994, 5.969, 24.27], [3.931, 4.302, 22.247], [6.459, 4.367, 22.365], [9.198, 6.933, 18.145], [8.859, 9.503, 23.883], [1.271, 8.34, 23.12], [9.86, 0.536, 17.85], [5.936, 7.159, 14.013], [3.2, 6.308, 17.834], [0.434, 8.095, 17.491], [8.12, 7.604, 23.444], [5.78, 9.58, 20.997], [9.268, 2.652, 24.402], [1.285, 1.406, 18.448], [1.594, 2.728, 24.455], [1.695, 6.153, 24.333], [1.249, 0.736, 22.914], [2.33, 4.743, 18.774], [8.698, 7.612, 20.137], [8.053, 9.351, 12.541], [6.38, 2.53, 20.572], [10.356, 9.832, 22.321], [3.999, 7.772, 22.371], [1.582, 7.458, 18.953], [7.512, 0.74, 20.483], [6.283, 0.039, 24.66], [8.963, 4.06, 19.966], [5.392, 9.174, 16.925], [8.968, 1.82, 19.422], [8.48, 7.553, 14.583], [2.458, 4.224, 20.723], [0.594, 4.251, 12.679], [1.414, 9.77, 20.805], [8.031, 4.295, 23.768], [8.244, 1.59, 14.616], [6.562, 0.92, 22.356], [8.28, 5.211, 16.203], [3.532, 10.121, 19.254], [6.793, 2.734, 24.251], [9.424, 6.028, 23.78], [3.949, 0.922, 22.407], [4.15, 6.01, 24.291], [9.557, 7.944, 12.808], [2.824, 1.118, 24.053], [3.602, 2.647, 20.14], [4.713, 6.395, 11.722], [2.542, 5.024, 12.65], [2.863, 5.226, 16.116], [5.082, 5.445, 18.172], [6.75, 7.513, 19.176], [6.933, 2.6, 16.89], [6.316, 3.66, 14.474], [5.165, 5.92, 20.742], [6.995, 9.329, 15.451], [7.299, 4.931, 19.391], [5.74, 0.806, 15.129], [3.164, 0.044, 16.68], [9.928, 2.255, 14.608], [2.691, 10.124, 14.722], [2.368, 1.867, 15.888], [4.078, 7.66, 19.17], [1.617, 3.378, 16.834], [2.021, 6.716, 14.616], [7.559, 5.562, 14.252], [7.278, 3.835, 11.654], [6.505, 0.472, 18.822], [0.448, 0.705, 10.312], [5.521, 2.808, 18.665], [6.718, 2.203, 15.274], [9.288, 3.592, 13.527]]}, "structure_after_r2SCAN": {"cell_angstrom": [10.5, 10.5, 30.0], "elements": "O O O Si O O O Si Si Si O O O O Si O O O O O O O O O O Si Si O O O Si Si O Si O O Si O O O Si Si Si O Si O O Si O O O O O O O O Si O Si O O Si Si O Si O Si Si O Si O O O Hf O O Hf O O Hf O O O Hf O O Hf Hf Hf O O Hf Hf O O O Hf Hf O O O O O O O Hf O Hf Hf Hf O O O O O O O Hf O O Hf O O Hf O Hf O O O Hf Hf O Hf O O O O O O O O Hf Hf O O O O O O O O O Ce O O Ce V O O O Ce Ce Ce O O O Ce V O", "tags": "1001110110101101100000101001101011100010000010100111001000101100001101112212211111121222211122112122221221111212122211112211211111112121122221211111111111111111111111111", "positions_angstrom": [[6.688, 1.08, 11.82], [8.244, 7.063, 5.34], [1.873, 1.411, 7.159], [3.53, 5.444, 11.282], [4.341, 2.417, 17.257], [2.437, 6.127, 10.282], [1.326, 9.439, 7.428], [7.938, 5.21, 10.896], [10.217, 2.097, 9.966], [7.905, 9.722, 8.635], [8.642, 1.987, 10.395], [9.821, 8.393, 6.618], [0.255, 6.198, 13.05], [2.042, 10.391, 12.245], [4.308, 3.884, 6.548], [0.245, 8.775, 11.307], [6.091, 2.678, 9.773], [9.495, 9.501, 8.965], [7.973, 9.884, 5.424], [5.726, 4.216, 5.825], [7.394, 2.097, 5.692], [3.8, 10.243, 7.653], [0.471, 0.859, 13.999], [7.485, 3.846, 7.741], [7.184, 5.722, 9.533], [7.238, 3.66, 6.129], [0.405, 1.994, 6.908], [10.206, 5.866, 20.374], [10.353, 4.437, 17.958], [1.698, 5.361, 7.895], [5.074, 7.594, 12.667], [2.68, 9.256, 8.276], [4.049, 4.03, 10.701], [1.251, 9.976, 10.908], [0.535, 3.174, 10.896], [7.784, 0.582, 7.754], [1.443, 4.853, 6.364], [3.001, 4.612, 5.854], [10.356, 2.256, 16.233], [8.394, 4.509, 5.35], [8.338, 4.94, 8.599], [3.43, 1.327, 7.549], [1.965, 6.646, 8.834], [0.536, 7.417, 8.891], [6.926, 9.947, 11.629], [4.382, 4.26, 8.152], [9.213, 4.639, 9.945], [0.031, 8.687, 8.021], [7.431, 8.528, 7.597], [2.388, 9.565, 9.834], [5.65, 9.015, 12.085], [0.732, 8.728, 13.982], [0.649, 3.451, 6.272], [0.347, 5.81, 5.561], [7.112, 9.719, 10.024], [4.195, 2.248, 6.461], [9.213, 5.822, 5.876], [9.158, 5.789, 7.503], [9.872, 5.68, 17.018], [9.852, 1.128, 6.028], [1.144, 3.486, 14.338], [1.584, 10.122, 13.765], [8.248, 0.815, 6.201], [3.086, 7.684, 8.215], [8.273, 8.459, 6.181], [10.147, 2.132, 8.304], [6.477, 6.181, 19.112], [4.611, 3.239, 9.419], [3.798, 1.894, 9.021], [7.176, 2.38, 10.938], [3.599, 7.77, 13.307], [8.331, 6.328, 11.985], [9.715, 1.121, 22.125], [5.792, 9.958, 22.825], [0.638, 6.296, 16.155], [4.518, 2.815, 24.023], [5.991, 6.278, 22.513], [10.336, 9.292, 18.666], [10.224, 7.976, 21.681], [3.151, 8.169, 20.317], [1.258, 10.023, 16.66], [2.561, 6.378, 20.986], [2.83, 7.804, 16.297], [3.411, 7.841, 23.769], [1.628, 2.71, 20.67], [1.623, 4.491, 22.33], [5.885, 2.745, 22.483], [8.345, 1.078, 23.661], [0.954, 6.487, 22.313], [8.974, 9.688, 20.668], [8.894, 10.188, 16.503], [5.898, 9.395, 18.776], [3.171, 4.494, 23.632], [3.972, 9.796, 24.218], [9.491, 3.773, 21.776], [7.878, 7.065, 21.449], [0.553, 2.689, 22.59], [2.815, 1.138, 19.812], [6.59, 8.226, 23.314], [7.44, 6.066, 24.01], [4.377, 4.398, 21.987], [6.906, 4.464, 22.106], [9.622, 7.033, 17.904], [9.305, 9.599, 23.623], [1.717, 8.436, 22.86], [10.362, 0.588, 17.689], [6.074, 7.004, 13.81], [3.64, 6.417, 17.588], [0.886, 8.171, 17.287], [8.566, 7.7, 23.184], [6.114, 9.685, 20.729], [9.714, 2.748, 24.142], [1.73, 1.538, 18.233], [2.04, 2.824, 24.195], [2.142, 6.249, 24.074], [1.695, 0.832, 22.654], [2.867, 4.811, 18.552], [9.142, 7.715, 19.888], [8.161, 9.445, 12.564], [7.001, 2.729, 20.276], [10.802, 9.928, 22.061], [4.445, 7.868, 22.111], [2.046, 7.488, 18.725], [7.969, 0.876, 20.215], [6.729, 0.135, 24.4], [9.335, 4.147, 19.741], [5.862, 9.282, 16.642], [9.465, 1.873, 19.213], [8.622, 7.684, 14.541], [2.914, 4.301, 20.495], [0.668, 4.301, 12.532], [1.991, 9.856, 20.55], [8.477, 4.392, 23.508], [8.419, 1.603, 14.534], [7.008, 1.017, 22.096], [8.653, 5.258, 16.052], [4.074, 10.44, 18.747], [7.239, 2.83, 23.991], [9.87, 6.124, 23.52], [4.395, 1.019, 22.147], [4.596, 6.106, 24.032], [9.697, 7.959, 12.752], [3.27, 1.214, 23.793], [4.126, 2.73, 19.951], [4.812, 6.426, 11.529], [2.661, 5.089, 12.624], [3.24, 5.242, 15.914], [5.567, 5.663, 17.835], [7.194, 7.672, 18.918], [7.276, 2.723, 16.737], [6.484, 3.737, 14.361], [5.592, 6.018, 20.431], [7.494, 9.522, 15.222], [7.738, 5.098, 19.094], [5.873, 0.95, 15.084], [3.788, 0.248, 16.32], [10.224, 2.321, 14.548], [2.971, 10.038, 14.561], [2.671, 1.854, 15.53], [4.497, 7.856, 18.896], [2.199, 3.389, 16.673], [2.24, 6.682, 14.447], [7.708, 5.572, 14.2], [7.3, 3.898, 11.646], [6.902, 0.654, 18.578], [0.454, 0.721, 10.315], [5.888, 3.018, 18.47], [6.946, 2.289, 15.15], [9.45, 3.626, 13.431]]}, "run_times": ["melt and quench of 2 cells with the learned potential PET-MAD, 64 runs (169 atoms): 2,076 to 7,426 s each on 4 vCPUs (AMD EPYC, Intel Xeon).", "r²SCAN relaxation, 126 runs (169 atoms): 527 to 4,284 s each on 16 vCPUs (AMD EPYC, Intel Xeon).", "HSE06 single point, 4 runs (169 atoms): 1,064 to 1,341 s each on 16 vCPUs (AMD EPYC, Intel Xeon).", "r²SCAN relaxation, with no result as it passed its time limit: 21,604 s on 16 vCPUs (Intel Xeon)."]}